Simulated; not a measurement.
{"formula": "Cs4GeSiS6", "space_group": "Cm", "property": "orbital make-up of the electronic states", "method": {"name": "r²SCAN+rVV10, with Löwdin's projections of the states", "program": "our DFT code", "known_error": "In our tests on 61 crystals, our DFT code and VASP agreed within 0.05 eV on a centre and 1 point on a share nine times in ten, but another choice of orbitals often changes a share by 10 to 60% of itself, and typically moves a centre by 0.1 eV, or by 0.3 for an early metal's d and 0.7 for a metal's p."}, "notes": ["Our DFT code projects the states on free atoms' orbitals, made orthogonal by Löwdin's method, and our own script averages over energy, so counts and shares are approximate.", "A shell's centre is the mean energy of the middle 80% of its filled states, over all its element's atoms, and its marks are the means around their 10% and 90% points. Its count includes its share of the bonds, so a formally empty shell has one too.", "Energies are from the valence-band top, and states are counted down to −17 eV. A shell may have gaps between its marks, so its centre is a mean and needn't be a level. Weight in a distant band can pull a mark far out, and the centre too.", "The shares of the highest filled and the lowest empty state are means over any states that are degenerate with them. Those within 0.3 eV can differ, since a flatter band nearby can outweigh that state.", "The rest of the states lies in shells that aren't named, such as most elements' outer s, or in no orbital, as between the atoms. Most metals' empty p shells aren't projected on, so their neighbours' counts and shares take in part of that weight.", "The empty d shell of Cs isn't projected on, so the other atoms' shares take in part of that weight.", "These states are calculated without spin–orbit coupling, which would split Cs 5p.", "The remaining notes are on the crystal's structure and ground state.", "The gap in r²SCAN+rVV10 is typically 20 to 30% too narrow, by our tests."], "values": {"filled_shells": {"Cs 5p": {"electrons_per_atom": 6.0, "centre_eV": -7.47, "lower_mark_eV": -7.8, "upper_mark_eV": -7.1}, "Ge 4s": {"electrons_per_atom": 1.2, "centre_eV": -9.61, "lower_mark_eV": -14.1, "upper_mark_eV": -6.2}, "Ge 4p": {"electrons_per_atom": 2.2, "centre_eV": null, "lower_mark_eV": null, "upper_mark_eV": -2.3}, "Si 3p": {"electrons_per_atom": 2.2, "centre_eV": null, "lower_mark_eV": null, "upper_mark_eV": -2.3}, "S 3p": {"electrons_per_atom": 4.9, "centre_eV": -1.51, "lower_mark_eV": -4.8, "upper_mark_eV": -0.2}}, "shares_within_0.3_eV_of_the_valence_band_top_percent": {"S 3p": 97, "the rest": 3}, "shares_within_0.3_eV_of_the_conduction_band_bottom_percent": {"S 3p": 43, "Ge 4s": 26, "Si 3p": 5, "Ge 4p": 3, "the rest": 23}, "shares_of_the_highest_filled_state_percent": {"S 3p": 98, "the rest": 2}, "shares_of_the_lowest_empty_state_percent": {"S 3p": 36, "Ge 4s": 24, "Si 3p": 6, "Ge 4p": 5, "the rest": 30}}, "structure": {"cell": {"a": 13.625, "b": 7.14, "c": 9.872, "beta": 124.65}, "sites": [["Cs", "2a", 0, 0, 0], ["Cs", "2a", 0.1582, 0, 0.7144], ["Cs", "2a", 0.3754, 0, 0.5399], ["Cs", "2a", 0.7778, 0, 0.1707], ["Ge", "2a", 0.6909, 0, 0.536], ["Si", "2a", 0.4634, 0, 0.1798], ["S", "2a", 0.2945, 0, 0.1338], ["S", "2a", 0.4687, 0, 0.9739], ["S", "2a", 0.6854, 0, 0.7499], ["S", "2a", 0.8651, 0, 0.5794], ["S", "4b", 0.0721, 0.2699, 0.3511]], "relaxed_in": "r²SCAN+rVV10", "starting_structure": "a calculated one from the Open Quantum Materials Database"}, "ground_state": {"method": "r²SCAN+rVV10", "program": "our DFT code", "energy_above_hull_meV_per_atom": 1, "magnetic_order": "none"}, "notes_on_the_results": {"notes": ["Part of Ge 4p lies far down, among the s bands, which pull its lower mark down to −12.2 eV, and can pull its centre too, which comes out at −5.82 eV, so neither is given as a value.", "Part of Si 3p lies far down, among the s bands, which pull its lower mark down to −12.2 eV, and can pull its centre too, which comes out at −6.16 eV, so neither is given as a value.", "The highest energy at which Cs 5p holds most of the states is −7.21 eV, and the next band begins 0.40 eV above that.", "The remaining notes are on the crystal's structure and ground state.", "The crystal's relaxation began in space group P1 with 12 atoms in the primitive cell, and ended within 0.03 Å of the higher symmetry of space group Cm."]}, "run_times": {"this_property": ["Our DFT code, r²SCAN+rVV10 single point with density of states (12 atoms, 60 k-points, 630-point k-mesh for the density of states): 1.8 min on 16 vCPUs (Intel Xeon)."]}}